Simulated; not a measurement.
{"formula": "EuZn2Ge2", "space_group": "P4/nmm", "property": "phonon-limited electrical resistivity", "method": {"name": "Harmonic phonons and their coupling to each spin's electrons by linear response in PBEsol, without spin–orbit coupling, and then the Boltzmann equation with the spins held in the ground state's order, whose result our own script scales to the converged plasma energies", "program": "dft", "known_error": "It leaves out magnons and disorder of the spins, and in our tests it gave 0.24 to 0.79 times the measured resistivities of seven magnets that are ordered at 300 K, and Fe's current a polarisation of 21%, against 77% measured in a film (arXiv:2412.20531), but no crystal in those tests has f electrons among its bands."}, "notes": ["The mesh of phonons stands for a supercell 13 Å wide.", "The resistivity that is given without an axis is the inverse of the conductivity's mean over directions, any mean free path is a mean too, and each plasma energy a root mean square.", "Magnons and disorder of the spins are left out. They add to the resistivity and mix the two spins' currents, the more so the nearer the ordering temperature is, which isn't calculated here. PBEsol treats the f electrons of Eu as ordinary band electrons, which is wrong where they are nearly localised.", "A magnet's phonons are interpolated plainly, with no correction from the mesh for the Fermi surface, which can put λ a fifth or more off.", "These numbers are for spins that are held in order, which can itself make directions differ. If the real crystal orders only below 300 K, or not at all, then at 300 K its current isn't polarised, and any disordered moments may scatter more than the phonons do.", "It's in PBEsol since we don't run r²SCAN's linear response on magnets.", "The remaining notes are on the crystal's structure and ground state.", "r²SCAN puts Eu's filled 4f levels too high, which narrows the gap of a compound of divalent Eu or closes it, and its volume can be 5% too small.", "r²SCAN can choose the wrong magnetic order in a metal."], "caution": "Some of these results are doubtful; see the notes after them.", "structure": {"origin_choice": 2, "cell": {"a": 4.313, "c": 10.484}, "sites": [["Eu", "2c", 0.25, 0.25, 0.2502], ["Zn", "2a", 0.75, 0.25, 0], ["Zn", "2c", 0.25, 0.25, 0.6328], ["Ge", "2b", 0.75, 0.25, 0.5], ["Ge", "2c", 0.25, 0.25, 0.8649]], "relaxed_in": "r²SCAN", "starting_structure": "a calculated one from the Materials Project"}, "values": {"resistivity_300K_microohm_cm": 26, "resistivity_by_axis_300K_microohm_cm": {"a": 18, "c": 220}, "current_weighted_mean_free_path_300K_nm": 11, "size_of_the_currents_spin_polarisation_percent": 0, "carriers_by_spin": {"each": {"plasma_energy_eV": 2.5, "states_at_fermi_level_per_eV_per_atom": 0.21, "electron_phonon_coupling_lambda": 0.22, "transport_electron_phonon_coupling": 0.31}}}, "ground_state": {"method": "r²SCAN", "program": "dft", "energy_above_hull_meV_per_atom": 0, "magnetic_order": "antiferromagnetic", "kind_of_order_is_decided_in_this_method": false}, "notes_on_the_results": {"notes": ["The values aren't for the structure given, but for the one to which it relaxes again in PBEsol, where its volume is 3.1% smaller. The moments within its atoms' spheres are 1% below the ground state's.", "The two spins conduct alike along every direction, so the current isn't polarised.", "Any mean free path isn't scaled to the converged plasma energies, and its convergence wasn't checked. With an eighth of the points on the mesh for the Fermi surface, the resistivity differs by up to 12%. For any spin that carries much of the current, the full mesh's density of states is within 3% of the converged one. The phonons' own mesh wasn't refined. The phonons were calculated directly at none of the wavevectors that would double the magnetic cell, so an instability there could be missed.", "The remaining notes are on the crystal's structure and ground state.", "The magnetic order is undecided, since the lowest states are too close to rank with confidence."]}, "run_times": {"this_property": ["PBEsol single point (20 atoms, 32 k-points, spin-polarised): 29 s on 4 vCPUs (Intel Xeon).", "PBEsol single point (20 atoms, 256 k-points, spin-polarised): 12 s on 16 vCPUs (AMD EPYC).", "PBEsol relaxation (20 atoms, 98 k-points, spin-polarised, 6 steps): 24 s on 16 vCPUs (Intel Xeon).", "PBEsol DFPT electron–phonon coupling with its ground state and Boltzmann resistivity (20 atoms, 243 k-points, 9-point q-mesh, 4,608-point fine k- and q-mesh, spin-polarised): 13 h on 60 vCPUs (Intel Xeon).", "Together these used 792 vCPU-hours."]}}